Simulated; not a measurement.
{"series": "Nb in the voids of amorphous Ta–Si–N with about 2.5 to 3 Ta to each Si", "what_changes": "the share of N", "about": "These values are gathered from the members' own records, and the series may have further members that aren't given here. A pair of members is compared in the methods that have both. The methods disagree on it if two put it in opposite orders, each by more than any stated margin, and it's otherwise too close to tell if one is within that margin. Signs are counted likewise. A percentage is null where the mean size is within the margin. Agreement between methods doesn't show that they're right.", "quantities": [{"quantity": "the mean solution energy of an extra atom that was put into a void, against its element, in eV", "methods_and_checks": ["Plane-wave PAW DFT, on paths that a learned potential proposed, in cells of 100 to 120 atoms that learned potentials quenched. The other methods are single points on them, and PBEsol's and RPBE's are scaled to their own volumes. This missed its check. It rests on three loose measurements of Cu's activation energy, with a mark of 25% on average. The last probably includes the energy of solution, and our mean top over the element is 58% under it. We found no value that we could use for amorphous Ta–N, Ta–Si–N, Ti–Si–N, W–N or a carbide. In 32 scored cases in metallic glasses the same barrier was on average 53% off, and too low in all. So these single hops' barriers and rates shouldn't be taken for those of long-range diffusion. No solution energy was checked. Sites differ, so in nitrides and carbides a case's mean solution energy has a standard error of about 0.24 eV (34% of its typical size), and its mean barrier one of 0.23 eV (18%). In other hosts those are 0.16 eV (26%) and 0.18 eV (16%)."], "members": [{"member": "amorphous Ta₇₅Si₂₅", "note": "In 2 of 6 places it took a host atom's site. Its record has doubts on 2 of 6 places.", "r²SCAN": 1.31, "PBEsol": 1.25, "RPBE": 1.25}, {"member": "amorphous Ta₅₀Si₂₀N₃₀", "note": "In 2 of 6 places it took a host atom's site. Its record has doubts on 3 of 6 places.", "r²SCAN": -0.38, "PBEsol": -0.51, "RPBE": -0.29}, {"member": "amorphous Ta₃₆Si₁₄N₅₀", "note": "Its record has doubts on 4 of 6 places.", "r²SCAN": -0.61, "PBEsol": -1.03, "RPBE": -0.4}], "agreement": {"margin": 0.05, "all methods": {"on_each_member's_sign": {"agree": 3, "disagree": 0}, "on_each_pair's_order": {"agree": 3, "disagree": 0}}, "PBEsol against r²SCAN": {"on_each_member's_sign": {"agree": 3, "disagree": 0}, "on_each_pair's_order": {"agree": 3, "disagree": 0}, "mean_difference": -0.203, "mean_absolute_difference_as_percent_of_the_mean_size": 26.5, "mean_absolute_difference_in_changes_between_members_as_percent_of_their_mean_size": 18.8}, "RPBE against r²SCAN": {"on_each_member's_sign": {"agree": 3, "disagree": 0}, "on_each_pair's_order": {"agree": 3, "disagree": 0}, "mean_difference": 0.08, "mean_absolute_difference_as_percent_of_the_mean_size": 15.7, "mean_absolute_difference_in_changes_between_members_as_percent_of_their_mean_size": 14.1}}}, {"quantity": "the mean barrier of the lowest single hop that was found from where it came to rest, in eV", "methods_and_checks": ["Plane-wave PAW DFT, on paths that a learned potential proposed, in cells of 100 to 120 atoms that learned potentials quenched. The other methods are single points on them, and PBEsol's and RPBE's are scaled to their own volumes. This missed its check. It rests on three loose measurements of Cu's activation energy, with a mark of 25% on average. The last probably includes the energy of solution, and our mean top over the element is 58% under it. We found no value that we could use for amorphous Ta–N, Ta–Si–N, Ti–Si–N, W–N or a carbide. In 32 scored cases in metallic glasses the same barrier was on average 53% off, and too low in all. So these single hops' barriers and rates shouldn't be taken for those of long-range diffusion. No solution energy was checked. Sites differ, so in nitrides and carbides a case's mean solution energy has a standard error of about 0.24 eV (34% of its typical size), and its mean barrier one of 0.23 eV (18%). In other hosts those are 0.16 eV (26%) and 0.18 eV (16%)."], "members": [{"member": "amorphous Ta₇₅Si₂₅", "note": "In 2 of 6 places it took a host atom's site. Its record has doubts on 2 of 6 places.", "r²SCAN": 1.43, "PBEsol": 1.33, "RPBE": 1.27}, {"member": "amorphous Ta₅₀Si₂₀N₃₀", "note": "In 2 of 6 places it took a host atom's site. Its record has doubts on 3 of 6 places.", "RPBE": 1.86}, {"member": "amorphous Ta₃₆Si₁₄N₅₀", "note": "Its record has doubts on 4 of 6 places.", "r²SCAN": 2.04, "PBEsol": 1.88, "RPBE": 1.84}]}, {"quantity": "the mean energy at that hop's top, against the guest's element, in eV", "methods_and_checks": ["Plane-wave PAW DFT, on paths that a learned potential proposed, in cells of 100 to 120 atoms that learned potentials quenched. The other methods are single points on them, and PBEsol's and RPBE's are scaled to their own volumes. This missed its check. It rests on three loose measurements of Cu's activation energy, with a mark of 25% on average. The last probably includes the energy of solution, and our mean top over the element is 58% under it. We found no value that we could use for amorphous Ta–N, Ta–Si–N, Ti–Si–N, W–N or a carbide. In 32 scored cases in metallic glasses the same barrier was on average 53% off, and too low in all. So these single hops' barriers and rates shouldn't be taken for those of long-range diffusion. No solution energy was checked. Sites differ, so in nitrides and carbides a case's mean solution energy has a standard error of about 0.24 eV (34% of its typical size), and its mean barrier one of 0.23 eV (18%). In other hosts those are 0.16 eV (26%) and 0.18 eV (16%)."]}]}